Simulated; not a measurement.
{"formula": "AlVTe2O8", "space_group": "P2_1/c", "property": "the gap and the moments in a hybrid functional", "method": {"name": "a hybrid functional, starting from the crystal as relaxed in r²SCAN+rVV10", "program": "dft", "settings": {"hybrid": "PBE0"}, "run_in": "PBE0", "as_run": ["The DFT code calculated the crystal as relaxed in r²SCAN+rVV10, with no atom moved, in PBE0, which has 25% exact exchange at every range, with the rest of exchange and correlation from PBE."], "in_general": "Bands and any moments are made self-consistent in the hybrid from the ground state's magnetic order, with atoms held and without spin–orbit coupling. The less a crystal screens, the more exact exchange it needs. In our tests against 125 nonmagnetic solids' measured gaps, HSE06 was mostly nearer where PBE0 gave under 5 eV, which averaged 0.5 too wide. PBE0 was nearer above. Beyond 6.5 eV both fell short. The DFT code gives the levels and the moments, and our own scripts find the band edges among them."}, "notes": ["The DFT code calculated the crystal as relaxed in r²SCAN+rVV10, with no atom moved, in PBE0, which has 25% exact exchange at every range, with the rest of exchange and correlation from PBE."], "structure": {"cell": {"a": 7.846, "b": 4.8, "c": 17.574, "beta": 113.23}, "sites": [["Al", "4e", 0.011, 0.2498, 0.1758], ["V", "4e", 0.2766, 0.2272, 0.4288], ["Te", "4e", 0.205, 0.6723, 0.0675], ["Te", "4e", 0.3339, 0.7373, 0.7796], ["O", "4e", 0.0332, 0.0798, 0.5796], ["O", "4e", 0.0989, 0.0449, 0.9008], ["O", "4e", 0.0991, 0.5689, 0.2501], ["O", "4e", 0.2226, 0.5675, 0.8624], ["O", "4e", 0.2342, 0.0769, 0.2148], ["O", "4e", 0.3335, 0.1094, 0.5336], ["O", "4e", 0.3738, 0.6116, 0.1795], ["O", "4e", 0.4522, 0.1234, 0.9196]], "relaxed_in": "r²SCAN+rVV10", "starting_structure": "a measured one from the Crystallography Open Database"}, "values": {"band_gap_by_PBE0_in_eV": 4.69}, "notes_on_the_results": {"notes": ["Band gap (PBE0): 4.69 eV, direct, at a point near k = (0.47, 0, −0.58). The conduction bands are as low at the zone-boundary point k = (0.5, 0, 0), to within 0.01 eV. r²SCAN+rVV10's own gap is 2.94 eV, from a point near k = (0, 0.29, 0) to the zone-boundary point k = (0.5, 0, −0.5), and its least direct gap is 2.95 eV. Here k is in the reciprocal axes of the conventional cell."]}, "run_times": {"this_calculation": ["PBE0 single point with band energies (48 atoms, 18 k-points, bands at 9 k-points): 2.7 min on 32 vCPUs (Intel Xeon)."]}}